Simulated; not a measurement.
{"formula": "ReBr3", "space_group": "R-3m", "property": "spin–orbit splittings at the band edges", "method": {"name": "r²SCAN with spin–orbit coupling", "program": "our DFT code", "known_error": "In our tests on 11 semiconductors with no atom heavier than tellurium, r²SCAN's split-off energies were typically 5% under the measured ones (in Carrier and Wei, arXiv:cond-mat/0403409), while its gaps are usually too narrow, and its spin splittings have had only one test against measurement (Sakano et al., arXiv:1205.3005)."}, "notes": ["The bands, and so the gap, were made self-consistent with spin–orbit coupling, with no atom moved.", "The crystal has an inversion, which with time reversal keeps every level twofold, so no band's spins are split.", "Coordinates of k are in the reciprocal axes of the conventional cell."], "caution": "The crystal's structure or ground state is in some doubt; see the notes after the results.", "values": {"r²SCAN_gap_without_the_coupling_eV": 1.0, "r²SCAN_gap_with_the_coupling_eV": 0.98, "valence_top_at": "near k = (0, 0, 0.75)", "conduction_bottom_at": "zone-boundary point k = (0, 0, 1.5)", "valence_spin_splitting_meV": 0, "valence_spin_splitting_coefficient_α_eV_Å": 0, "conduction_spin_splitting_meV": 0, "conduction_spin_splitting_coefficient_α_eV_Å": 0}, "structure": {"cell": {"a": 10.658, "c": 21.831}, "sites": [["Re", "18h", 0.076, 0.924, 0.2756], ["Br", "18h", 0.1068, 0.8932, 0.1682], ["Br", "18h", 0.1062, 0.8938, 0.3885], ["Br", "18h", 0.1594, 0.8406, 0.7221]], "relaxed_in": "r²SCAN+rVV10", "starting_structure": "a calculated one from the Materials Cloud three-dimensional crystals database, as copied in the data set Massive Atomic Diversity"}, "ground_state": {"method": "r²SCAN+rVV10", "program": "our DFT code", "energy_above_hull_meV_per_atom": 0, "magnetic_order": "none"}, "notes_on_the_results": {"notes": ["Without the coupling, neither edge is a threefold level that lies clear of the other bands, so no split-off energy is given.", "The remaining notes are on the crystal's structure and ground state.", "An estimate puts this formula's other structure higher. It rests on a stored DFT result in VASP's r²SCAN+rVV10, shifted by a fit to the scale of our DFT code's r²SCAN+rVV10. Only the shift depends on a structure that a learned potential relaxed.", "At its size, the gap in r²SCAN+rVV10 is typically 20 to 40% too narrow, by our tests, and can be under half the real one."]}, "run_times": {"this_property": ["Our DFT code, r²SCAN single point, 2 runs (24 atoms): 14 s (3×3×3 k-mesh) and 22 s (4×4×4 k-mesh) on 4 vCPUs (AMD EPYC).", "Our DFT code, r²SCAN single point with band energies, 2 runs (24 atoms, 3×3×3 k-mesh): 9 s (bands at 20 k-points) and 13 s (bands at 25 k-points) on 16 vCPUs (AMD EPYC).", "Our DFT code, r²SCAN+SOC single point with band energies (24 atoms, 3×3×3 k-mesh, with a search for the band edges over many further k-points): 23 s on 16 vCPUs (AMD EPYC).", "Together these used 14 vCPU-minutes."]}}